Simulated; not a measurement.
{"formula": "La5SnTe4", "space_group": "I4/m", "property": "Bader charges", "method": {"name": "r²SCAN+rVV10, with Bader's analysis of the density", "program": "our DFT code", "known_error": "In our tests on over 100 crystals, our DFT code's and VASP's mean charges of an element differed by 0.01 e in the median, and by about 0.3 e at most, in perchlorates, where our DFT code's match a calculation with all the electrons."}, "notes": ["A Bader charge is not an oxidation state: in a salt it's usually smaller, and in an alloy it also counts how the atoms share the space.", "Our own script averages the atoms' charges, and gives any maximum of the density on a bond between two like atoms of a non-metal or metalloid to those atoms.", "Electrons between the atoms, as in an electride, count as an atom's unless the density has a maximum there.", "The values leave out spin–orbit coupling."], "values": {"mean_charges_e": {"La": 1.51, "Sn": -1.84, "Te": -1.43}, "mean_basin_volumes_Å3": {"La": 24.9, "Sn": 45.0, "Te": 43.1}}, "structure": {"cell": {"a": 10.274, "c": 6.477}, "sites": [["La", "2a", 0, 0, 0], ["La", "8h", 0.2058, 0.4004, 0], ["Sn", "2b", 0, 0, 0.5], ["Te", "8h", 0.0981, 0.6984, 0]], "relaxed_in": "r²SCAN+rVV10", "starting_structure": "a calculated one from the Open Quantum Materials Database"}, "ground_state": {"method": "r²SCAN+rVV10", "program": "our DFT code", "energy_above_hull_meV_per_atom": 0, "magnetic_order": "none"}, "repeats": [{"of": "Bader's analysis", "report": ["The program critic2 divided VASP's r²SCAN+rVV10 density of our DFT code's structure among the atoms by Bader's method.", "Bader charges, in e, as each element's mean: La +1.50, Sn −1.81 and Te −1.42."]}], "run_times": {"this_property": ["Our DFT code, r²SCAN+rVV10 single point with Bader charges (10 atoms, 256 k-points): 17 s on 16 vCPUs (AMD EPYC)."]}}